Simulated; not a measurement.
{"formula": "RbLaTa2O7", "space_group": "P4/mmm", "property": "orbital make-up of the electronic states", "method": {"name": "r²SCAN, with Löwdin's projections of the states", "program": "our DFT code", "known_error": "In our tests on 61 crystals, our DFT code and VASP agreed within 0.05 eV on a centre and 1 point on a share nine times in ten, but another choice of orbitals often changes a share by 10 to 60% of itself, and typically moves a centre by 0.1 eV, or by 0.3 for an early metal's d and 0.7 for a metal's p."}, "notes": ["Our DFT code projects the states on free atoms' orbitals, made orthogonal by Löwdin's method, and our own script averages over energy, so counts and shares are approximate.", "A shell's centre is the mean energy of the middle 80% of its filled states, over all its element's atoms, and its marks are the means around their 10% and 90% points. Its count includes its share of the bonds, so a formally empty shell has one too.", "What a shell has below the lowest energy that is counted, as in the 2s bands of N, O and F, is left out, so its count can be short.", "Energies are from the valence-band top, and states are counted down to −12 eV, or −17 for Rb 4p. A shell may have gaps between its marks, so its centre is a mean and needn't be a level. Weight in a distant band can pull a mark far out, and the centre too.", "The shares of the highest filled and the lowest empty state are means over any states that are degenerate with them. Those within 0.3 eV can differ, since a flatter band nearby can outweigh that state.", "The rest of the states lies in shells that aren't named, such as most elements' outer s, or in no orbital, as between the atoms. Most metals' empty p shells aren't projected on, so their neighbours' counts and shares take in part of that weight.", "The d shell of La is wide enough to take in part of the neighbours' states, so its weight in the filled states can be too high.", "The f shell of La is empty in the free atom, so its count is mixed in from other states, and its weight in the filled states depends much on the projection.", "r²SCAN puts the empty f levels of La too low, so their share of the lowest empty states can be too high.", "These states are calculated without spin–orbit coupling, which would split Rb 4p and Ta 5d.", "The remaining notes are on the crystal's structure and ground state.", "The gap in r²SCAN is typically 20 to 30% too narrow, by our tests."], "structure": {"cell": {"a": 3.876, "c": 11.238}, "sites": [["Rb", "1a", 0, 0, 0], ["La", "1b", 0, 0, 0.5], ["Ta", "2h", 0.5, 0.5, 0.2961], ["O", "1d", 0.5, 0.5, 0.5], ["O", "2h", 0.5, 0.5, 0.1375], ["O", "4i", 0, 0.5, 0.3345]], "relaxed_in": "r²SCAN", "starting_structure": "a calculated one from the Materials Project"}, "values": {"filled_shells": {"Rb 4p": {"electrons_per_atom": 6.0, "centre_eV": -8.87, "lower_mark_eV": -9.1, "upper_mark_eV": -8.6}, "La 5d": {"electrons_per_atom": 1.1, "centre_eV": -2.74, "lower_mark_eV": -4.8, "upper_mark_eV": -0.8}, "La 4f": {"electrons_per_atom": 0.2, "centre_eV": -1.66, "lower_mark_eV": -4.1, "upper_mark_eV": -0.2}, "Ta 5d": {"electrons_per_atom": 2.4, "centre_eV": -3.66, "lower_mark_eV": -5.3, "upper_mark_eV": -1.4}, "O 2p": {"electrons_per_atom": 4.9, "centre_eV": -2.27, "lower_mark_eV": -4.8, "upper_mark_eV": -0.5}}, "shares_within_0.3_eV_of_the_valence_band_top_percent": {"O 2p": 94, "La 5d": 1, "La 4f": 1, "Ta 5d": 1, "the rest": 3}, "shares_within_0.3_eV_of_the_conduction_band_bottom_percent": {"Ta 5d": 91, "La 4f": 3, "La 5d": 3, "O 2p": 2, "the rest": 1}, "shares_of_the_highest_filled_state_percent": {"O 2p": 94, "La 4f": 3, "the rest": 2}, "shares_of_the_lowest_empty_state_percent": {"Ta 5d": 94, "La 5d": 5}}, "ground_state": {"method": "r²SCAN", "program": "our DFT code", "energy_above_hull_meV_per_atom": 14, "magnetic_order": "none"}, "notes_on_the_results": {"notes": ["The highest energy at which Rb 4p holds most of the states is −8.55 eV, and the next band begins 2.80 eV above that."]}, "run_times": {"this_property": ["Our DFT code, r²SCAN single point with density of states (11 atoms, 147 k-points, 980-point k-mesh for the density of states): 10 s on 16 vCPUs (AMD EPYC)."]}}